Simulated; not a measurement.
{"formula": "Y3US6", "space_group": "P2_1/m", "property": "magnetic ground state among collinear orders", "method": {"name": "r²SCAN", "program": "dft", "known_error": "On compounds of Ce, Yb and the actinides in our tests, it told rightly whether a magnet has a net moment or is an antiferromagnet in 29 of 41, and gave moments to 30 of 43 that have no magnetic order. Its competing phases and elements may have used any of our builds. Put on one zero, their energies agreed within 0.13 meV per atom in nine of ten, but about one magnetic run in fifty ended in another state."}, "notes": ["The moments are spins alone, and a site's is that within a sphere whose radius is about 0.4 of its atom's shortest bond.", "A label such as S3 counts that element's sites, in the structure's order.", "The values with spin–orbit coupling rest on a further run, with no atom moved and the spins started along c. All the others leave it out. A small change in an actinide's spin doesn't show that the coupling matters little.", "A partly filled 5f shell has several states in r²SCAN, and a calculation can end in one that is up to 0.1 eV per atom above the lowest, with another gap and another ranking of the magnetic orders.", "The moments on uranium are the spins alone, without the orbital moment, which opposes the spin and is usually as large or larger. The real moments on uranium, and their order, may be quite different, or they may vanish.", "r²SCAN puts the filled 5f levels of uranium too high and the empty ones too low, which can close a gap.", "The ground state's band edges weren't searched for again with spin–orbit coupling, so its gap with that may be too wide. The ground state's two gaps alone don't show whether spin–orbit coupling has inverted the bands.", "r²SCAN can give a metal moments that are too large, or that the real one lacks, and can choose the wrong order."], "caution": "Some of these results are doubtful; see the notes after them.", "structure": {"cell": {"a": 11.073, "b": 3.964, "c": 11.334, "beta": 108.63}, "sites": [["Y", "2e", 0.0627, 0.25, 0.1672], ["Y", "2e", 0.339, 0.25, 0.9143], ["Y", "2e", 0.8195, 0.25, 0.4976], ["U", "2e", 0.4512, 0.25, 0.3063], ["S", "2e", 0.0224, 0.25, 0.3875], ["S", "2e", 0.1043, 0.25, 0.9395], ["S", "2e", 0.3855, 0.25, 0.5377], ["S", "2e", 0.5819, 0.25, 0.904], ["S", "2e", 0.6939, 0.25, 0.2497], ["S", "2e", 0.7605, 0.25, 0.726]], "relaxed_in": "r²SCAN", "starting_structure": "a calculated one from the Alexandria database"}, "values": {"magnetic_order": "antiferromagnetic", "kind_of_order_is_decided_in_this_method": false, "net_moment_μB_per_formula_unit": 0.0, "site_moments_μB": {"U": [2.57, -2.57], "S3": [0.03, -0.03]}, "with_spin_orbit": {"sizes_of_spin_moments_μB": {"U": 2.43}}, "without_it_on_the_same_k_points": {"sizes_of_spin_moments_μB": {"U": 2.58}}, "list_of_orders": [{"order": "the ground state's order (spins opposed in none of the U–U pairs at 3.96 Å, none at 4.62 Å, all at 7.62 Å and all at 10.38 Å)", "energy_meV_per_magnetic_atom": -2.0}, {"order": "spins opposed in none of the U–U pairs at 3.96 Å, none at 4.62 Å, all at 7.62 Å and none at 10.38 Å", "energy_meV_per_magnetic_atom": -1.4}, {"order": "parallel spins", "energy_meV_per_magnetic_atom": 0}, {"order": "spins opposed in none of the U–U pairs at 3.96 Å, none at 4.62 Å, none at 7.62 Å and all at 10.38 Å", "energy_meV_per_magnetic_atom": 0.1}, {"order": "spins opposed in all of the U–U pairs at 3.96 Å, half at 4.62 Å, half at 7.62 Å and half at 10.38 Å", "energy_meV_per_magnetic_atom": 53}]}, "ground_state": {"method": "r²SCAN", "program": "dft", "energy_above_hull_meV_per_atom": 0}, "notes_on_the_results": {"notes": ["By their coarse meshes of k-points, the list's energies can be several meV off.", "The magnetic order is undecided, since the lowest states are too close to rank with confidence. One of them has a net moment of 3.0 μB per formula unit, and the values are for another. Spins are parallel out to 7.26 Å, and opposed in all of the U–U pairs at 7.62 Å and in none at 7.93 Å. The spins form (001) layers 4.2 to 6.6 Å apart, two up and two down.", "This is the lowest state found from 11 collinear starts. The list's distances and energies, per U, are from rougher runs with fewer k-points, on the structure relaxed from parallel spins. With the full k-points, and relaxed only where that promised a gain, this state lies 2.3 meV per U below parallel spins. Relaxing this order promised next to no gain, so its structure is the one to which the parallel start relaxed. The list leaves out further states, from +0.4 up.", "The ground state's bands, in r²SCAN, touch or overlap only slightly, and that functional can close a real gap."]}}